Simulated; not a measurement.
{"formula": "PtGa5", "space_group": "I4/mcm", "property": "Bader charges", "method": {"name": "r²SCAN, with Bader's analysis of the density", "program": "our DFT code", "known_error": "In our tests on over 100 crystals, our DFT code's and VASP's mean charges of an element differed by 0.01 e in the median, and by about 0.3 e at most, in perchlorates, where our DFT code's match a calculation with all the electrons."}, "notes": ["Sites are numbered by element in the order of the structure's list, and are given only where an element's atoms differ by 0.05 e or more.", "A Bader charge is not an oxidation state: in a salt it's usually smaller, and in an alloy it also counts how the atoms share the space.", "Our own script averages the atoms' charges, and gives any maximum of the density on a bond between two like atoms of a non-metal or metalloid to those atoms.", "Electrons between the atoms, as in an electride, count as an atom's unless the density has a maximum there.", "The values leave out spin–orbit coupling."], "caution": "The crystal's structure or ground state is in some doubt; see the notes after the results.", "structure": {"cell": {"a": 6.452, "c": 9.875}, "sites": [["Pt", "4a", 0, 0, 0.25], ["Ga", "4c", 0, 0, 0], ["Ga", "16l", 0.1434, 0.6434, 0.14]], "relaxed_in": "r²SCAN", "starting_structure": "a calculated one from the Alexandria database"}, "values": {"mean_charges_e": {"Pt": -1.37, "Ga": 0.27}, "charges_of_unlike_sites_e": {"Ga1": 0.42, "Ga2": 0.24}, "mean_basin_volumes_Å3": {"Pt": 21.6, "Ga": 16.2}}, "ground_state": {"method": "r²SCAN", "program": "our DFT code", "energy_above_hull_meV_per_atom": 25, "magnetic_order": "none"}, "notes_on_the_results": {"notes": ["The remaining notes are on the crystal's structure and ground state.", "The crystal lies 25 meV per atom above another structure of this formula, one from the Materials Project in space group P2_1/m."]}, "run_times": {"this_property": ["Our DFT code, r²SCAN single point with Bader charges (12 atoms, 432 k-points): 51 s on 4 vCPUs (Intel Xeon)."]}}